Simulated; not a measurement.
{"formula": "KPdPuS3", "space_group": "Cmcm", "property": "electric field gradients and quadrupole couplings", "method": {"name": "r²SCAN", "program": "dft", "known_error": "In our tests on 74 crystals, none a known magnet or with a U, 83 quadrupole couplings lay typically 10% from the measured ones, but small ones can be far off, and in four salts with nearly degenerate d orbitals Fe's Mössbauer splittings were mostly 1.6 to 3 times too large."}, "notes": ["The gradients are for atoms at rest. Vzz is the tensor's principal value of largest size. A coupling is the size of eQVzz/h, for the isotope's tabulated quadrupole moment Q (Stone, IAEA, INDC(NDS)-0833, 2021). A site's number counts its element's sites in the structure's order.", "Spin–orbit coupling is left out, which can move the gradients at and beside Pu. In our tests it moved some heavy elements' by next to nothing, and Bi's in Bi₂Se₃ by over half.", "The gradients are those of the magnetic state, whose order, uneven filling of the orbitals or slight distortion can give a site a gradient or an asymmetry that the structure's symmetry forbids. Where it makes a site's atoms differ, the largest is given. An NQR line leaves out the hyperfine field of that order, which would split it.", "The remaining notes are on the crystal's structure and ground state.", "A partly filled 5f shell has several states in r²SCAN, and a calculation can end in one that is up to 0.1 eV per atom above the lowest, with another gap and another ranking of the magnetic orders.", "r²SCAN puts the filled 5f levels of plutonium too high and the empty ones too low, so the real gap may be much wider than r²SCAN's.", "r²SCAN can choose the wrong magnetic order, or give one to a crystal that really has none."], "caution": "The crystal's structure or ground state is in some doubt; see the notes after the results.", "values": {"sites": {"K": {"Vzz_1e21_V_per_m2": 0.73, "asymmetry": 0.36, "Vzz_axis": "along a", "isotope": "39K", "quadrupole_coupling_size_MHz": 1.06, "highest_NQR_line_MHz": 0.541}, "Pd": {"Vzz_1e21_V_per_m2": null}, "Pu": {"Vzz_1e21_V_per_m2": null}, "S1": {"Vzz_1e21_V_per_m2": -6.34, "asymmetry": 0.39, "isotope": "33S", "quadrupole_coupling_size_MHz": 10.6, "highest_NQR_line_MHz": 5.46}, "S2": {"Vzz_1e21_V_per_m2": 7.1, "asymmetry": 0.23, "isotope": "33S", "quadrupole_coupling_size_MHz": 11.9, "highest_NQR_line_MHz": 6.01}}}, "structure": {"cell": {"a": 4.095, "b": 13.646, "c": 10.371}, "sites": [["K", "4c", 0, 0.2623, 0.25], ["Pd", "4c", 0, 0.5476, 0.25], ["Pu", "4a", 0, 0, 0], ["S", "4c", 0, 0.9484, 0.25], ["S", "8f", 0, 0.3746, 0.5435]], "relaxed_in": "r²SCAN", "starting_structure": "a calculated one from the Alexandria database"}, "ground_state": {"method": "r²SCAN", "program": "dft", "energy_above_hull_meV_per_atom": 80, "magnetic_order": "antiferromagnetic"}, "notes_on_the_results": {"notes": ["In 10²¹ V/m², Vzz comes out as −4.37 (asymmetry 0.07) at Pd. That isn't given as a value, since it's what is left of large parts that cancel, on which our codes have disagreed.", "In 10²¹ V/m², Vzz comes out as +24.3 (asymmetry 0.54) at Pu. That isn't given as a value, since the f shell may be partly filled, and this calculation can't be relied on for which of its orbitals are filled.", "The remaining notes are on the crystal's structure and ground state.", "The ground state's moments on plutonium are the spins alone, without the orbital moments that spin–orbit coupling brings. The real moments on plutonium, and their order, may be quite different, or they may vanish."]}, "run_times": {"this_property": ["r²SCAN single point with electric field gradients (24 atoms, 144 k-points, spin-polarised): 81 s on 16 vCPUs (Intel Xeon)."]}}